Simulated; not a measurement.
{"formula": "Cs2SeI2Br4", "space_group": "I4/mmm", "property": "relaxed structure and formation energy", "method": {"name": "r²SCAN+rVV10", "program": "dft"}, "notes": ["A learned potential took the relaxation's first steps, and DFT finished it. No distortion of lower symmetry was looked for, except any that an order of spins or orbitals brings, so the crystal may be unstable against one.", "The values with spin–orbit coupling rest on a further run, with no atom moved. All the others leave it out.", "The hull is built from a list of measured and predicted phases of these elements, in the same method. Most of those were relaxed by a learned potential and then loosely by DFT, which in a few left the potential's cell as it was.", "The formation energy is relative to bcc Cs, trigonal Se, solid I₂ and solid Br₂.", "Our list of phases has no other structure of this formula, so none was compared."], "caution": "Some of these results are doubtful; see the notes after them.", "values": {"formation_energy_eV_per_atom": -1.011, "energy_above_hull_meV_per_atom": 15, "cohesive_energy_eV_per_atom": 2.47, "band_gap_eV": 0.62, "gap_is_direct": true, "least_direct_gap_eV": 0.62, "density_g_per_cm3": 4.63, "volume_Å3_per_atom": 36.59, "magnetic_order": "none", "formation_energy_with_spin_orbit_eV_per_atom": -1.009, "band_gap_with_spin_orbit_eV": 0.61, "least_direct_gap_with_spin_orbit_eV": 0.65, "dimensions_of_bonding": 3, "is_polar": false, "nearest_neighbours_Å": {"Se–Br": 2.59, "I–I": 2.92, "Cs–Br": 3.79}, "neighbours": {"Cs": "8 Br at 3.79 Å and 4 I at 4.35 Å", "Se": "4 Br at 2.59 Å and 2 I at 3.04 Å [SeBr₄I₂ octahedron]", "I": "1 I at 2.92 Å, 1 Se at 3.04 Å (I–I–Se 180°) and 4 Cs at 4.35 Å", "Br": "1 Se at 2.59 Å and 4 Cs at 3.79 Å"}, "shortest_distances_of_other_pairs_Å": {"Cs–Se": 4.83}, "lowest_mixture_of_other_formulas": [{"formula": "Cs2SeBr6", "space_group": "Fm-3m", "share_of_atoms": 0.5, "formation_energy_eV_per_atom": -1.111, "structure_is_by_analogy": true}, {"formula": "CsI2Br", "space_group": "Pnma", "share_of_atoms": 0.444, "formation_energy_eV_per_atom": -1.06, "structure_is_from": "the Materials Project"}, {"formula": "Se", "share_of_atoms": 0.056}], "energy_above_that_mixture_meV_per_atom": 15}, "structure": {"cell": {"a": 8.549, "c": 9.01}, "sites": [["Cs", "4d", 0, 0.5, 0.25], ["Se", "2a", 0, 0, 0], ["I", "4e", 0, 0, 0.3377], ["Br", "8h", 0.2138, 0.2138, 0]], "relaxed_in": "r²SCAN+rVV10", "before_relaxation": {"source": "a calculated one from the Alexandria database", "space_group": "I4/mmm", "cell": {"a": 8.835, "c": 9.224}, "sites": [["Cs", "4d", 0, 0.5, 0.25], ["Se", "2a", 0, 0, 0], ["I", "4e", 0, 0, 0.3427], ["Br", "8h", 0.2091, 0.2091, 0]]}}, "notes_on_the_results": {"notes": ["With a gap as narrow as this crystal's, r²SCAN+rVV10 can put the wrong valley lowest, as it does in Ge.", "No moments survive from a start with parallel spins.", "The band gap is direct, at the zone-boundary point k = (0.5, 0, 0.5). The conduction bands are as low at a point near k = (0.1, 0.04, 0.5), to within 0.01 eV. Here k is in the reciprocal axes of the conventional cell.", "At its size, the gap in r²SCAN+rVV10 is typically 20 to 40% too narrow, by our tests, and can be under half the real one."], "on_the_method": {"known_error": "On compounds with a large volume per atom in our tests, it missed measured formation enthalpies by 0.06 eV per atom and volumes by 1.7% on average. Its competing phases and elements may have used any of our builds. Put on one zero, their energies agreed within 0.13 meV per atom in nine of ten, but about one magnetic run in fifty ended in another state."}}, "run_times": {"relaxation_and_ground_state": ["The learned potential PET-MAD, first guess at the structure, which DFT may not use (9 atoms): 6 s on 4 vCPUs (AMD EPYC).", "r²SCAN+rVV10 single point, 2 runs (9 atoms, 3×3×3 k-mesh): 12 s and 20 s (spin-polarised) on 4 vCPUs (Intel Xeon).", "r²SCAN+rVV10 relaxation (9 atoms, 3×3×3 k-mesh, 7 steps): 29 s on 4 vCPUs (Intel Xeon).", "r²SCAN+rVV10 relaxation (9 atoms, 5×5×5 k-mesh, 6 steps): 12 s on 16 vCPUs (Intel Xeon).", "r²SCAN+rVV10 single point with band energies, 3 runs (9 atoms, 3×3×3 k-mesh): from 15 s (bands at 39 k-points) to 20 s (bands at 31 k-points) on 4 vCPUs (Intel Xeon), summing to 51 s.", "r²SCAN+rVV10+SOC single point with band energies (9 atoms, 3×3×3 k-mesh, bands at 8 k-points): 8 s on 16 vCPUs (Intel Xeon).", "Together these used 13 vCPU-minutes."]}}